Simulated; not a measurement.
{"formula": "Cu8AuAl2", "space_group": "C2/m", "property": "electric field gradients and quadrupole couplings", "method": {"name": "r²SCAN", "program": "dft", "known_error": "These runs use's own PAW data, which differ from the ground state's."}, "notes": ["The gradients are for atoms at rest. Vzz is the tensor's principal value of largest size. A coupling is the size of eQVzz/h, for the isotope's tabulated quadrupole moment Q (Stone, IAEA, INDC(NDS)-0833, 2021). A site's number counts its element's sites in the structure's order.", "Spin–orbit coupling is left out, which can move the gradients at and beside Au. In our tests it moved some heavy elements' by next to nothing, and Bi's in Bi₂Se₃ by over half."], "caution": "Some of these results are doubtful; see the notes after them.", "values": {"sites": {"Cu1": {"Vzz_1e21_V_per_m2": -1.8, "asymmetry": 0.8, "isotope": "63Cu", "quadrupole_coupling_size_MHz": 9.57, "highest_NQR_line_MHz": 5.27}, "Cu2": {"Vzz_1e21_V_per_m2": -1.84, "asymmetry": 0.24, "isotope": "63Cu", "quadrupole_coupling_size_MHz": 9.77, "highest_NQR_line_MHz": 4.93}, "Cu3": {"Vzz_1e21_V_per_m2": -1.39, "asymmetry": 0.92, "isotope": "63Cu", "quadrupole_coupling_size_MHz": 7.4, "highest_NQR_line_MHz": 4.19}, "Cu4": {"Vzz_1e21_V_per_m2": 1.89, "asymmetry": 0.25, "isotope": "63Cu", "quadrupole_coupling_size_MHz": 10.0, "highest_NQR_line_MHz": 5.07}, "Au": {"Vzz_1e21_V_per_m2": 4.21, "asymmetry": 0.92, "Vzz_axis": "along b", "isotope": "197Au", "quadrupole_coupling_size_MHz": 55.7, "highest_NQR_line_MHz": 31.5}, "Al": {"Vzz_1e21_V_per_m2": -0.41, "asymmetry": 0.19, "isotope": "27Al", "quadrupole_coupling_size_MHz": 1.46, "highest_NQR_line_MHz": 0.433}}}, "structure": {"cell": {"a": 13.233, "b": 3.684, "c": 5.921, "beta": 106.85}, "sites": [["Cu", "4i", 0.0929, 0, 0.4613], ["Cu", "4i", 0.1824, 0, 0.9098], ["Cu", "4i", 0.3573, 0, 0.8045], ["Cu", "4i", 0.4551, 0, 0.2821], ["Au", "2a", 0, 0, 0], ["Al", "4i", 0.2763, 0, 0.3496]], "relaxed_in": "r²SCAN", "starting_structure": "a calculated one from the Alexandria database"}, "ground_state": {"method": "r²SCAN", "program": "dft", "energy_above_hull_meV_per_atom": 39, "magnetic_order": "none"}, "notes_on_the_results": {"notes": ["At Au, a coarser mesh of k-points changes the gradient by 11%.", "By Löwdin's projections in the DFT code, Au's d orbitals hold 9.74 electrons, and dxy + dx²−y² − (dxz + dyz)/2 − dz² is −0.01, with z along the axis of Vzz. These counts move charge from anions to cations, so they compare only between sites with like neighbours, and to about 0.03 electron. A positive imbalance makes Vzz more positive, but uneven p orbitals, which aren't counted, often outweigh it.", "The gradient at Au is less sure than the known error says. Those of linear gold(I) were 11 to 38% too small, and those of square-planar gold(III) up to 1.9 mm/s off, most of all where the measured one is near zero.", "At Cu1, Cu2, Cu3, Cu4 and Al, a coarser mesh of k-points may change the gradient by up to a quarter, or by 0.04 × 10²¹ V/m² where it is small.", "Where the asymmetry is near 1, Vzz's sign and axis say little."]}, "run_times": {"this_property": ["r²SCAN single point with electric field gradients (11 atoms, 1,440 k-points): 93 s on 16 vCPUs (Intel Xeon).", "r²SCAN single point with electric field gradients on a coarser k-mesh as a check (11 atoms, 756 k-points): 37 s on 4 vCPUs (Intel Xeon).", "r²SCAN single point (11 atoms, 756 k-points): 33 s on 16 vCPUs (AMD EPYC).", "Together these used 36 vCPU-minutes."]}}